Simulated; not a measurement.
{"series": "surface segregation, as the dopant changes (its sublattice: cation sites; crystal: AlN; face: (11-20); cover: none)", "what_changes": "the dopant", "about": "These values are gathered from the members' own records, and the series may have further members that aren't given here. A pair of members is compared in the methods that have both. The methods disagree on it if two put it in opposite orders, each by more than any stated margin, and it's otherwise too close to tell if one is within that margin. Signs are counted likewise. A percentage is null where the mean size is within the margin. Agreement between methods doesn't show that they're right.", "quantities": [{"quantity": "the segregation energy from a deep layer to the lowest site in the outermost layer of the atoms that it replaces, with any cover left in place, in eV", "methods_and_checks": ["Plane-wave PAW DFT on slabs in VASP 6.6.1, with no zero-point terms. The structures were relaxed with r²SCAN+rVV10, and any other method is a single point on those. This sort of step missed our check against measurements. Against 6 measured segregation enthalpies on Si(001) and Ge(001), r²SCAN+rVV10 was off by 0.29 eV on average (53% of their mean size), and too low in 4. On the same structures the error was 0.30 eV (53%) in HSE06-D3(BJ), 0.26 eV (47%) in rev-vdW-DF2, 0.28 eV (51%) in RPBE. Of 9 differences over 0.3 eV between those cases, r²SCAN+rVV10 had the right sign in 8, and was off by 0.39 eV (72%) on average. The references are all one laboratory's, from growth that may not have reached equilibrium, and no compound was checked. These checks, and any counts of repeated searches, are from calculations in our DFT code, another code. On our DFT code's structures for 81 cases, VASP's barriers and energies differed from that code's by a mean 0.016 eV in r²SCAN+rVV10 (1.4% of their mean size), by 0.009 eV or less in HSE06-D3(BJ) and RPBE (under 1%), and by 0.031 eV in rev-vdW-DF2 (3%). In the 38 quickest of 64 cases that were repeated whole, r²SCAN+rVV10's values differed by a median 0.013 eV (1%). But three of those searches ended with another path or site, and had values up to fourfold, or 1.5 eV, apart. RPBE has no dispersion term, so can put a state that dispersion binds, as it does a large adsorbed molecule, far too high. The methods' agreement is therefore also counted without it. "], "members": [{"member": "Be", "note": "Its own record lists a doubt.", "r²SCAN+rVV10": -1.38, "HSE06-D3(BJ)": -1.53, "rev-vdW-DF2": -1.24, "RPBE": -1.16}, {"member": "Ca", "note": "Its own record lists a doubt.", "r²SCAN+rVV10": -3.28, "HSE06-D3(BJ)": -3.4, "rev-vdW-DF2": -2.97, "RPBE": -3.08}, {"member": "Ga", "r²SCAN+rVV10": -0.29, "HSE06-D3(BJ)": -0.31, "rev-vdW-DF2": -0.34, "RPBE": -0.4}, {"member": "Ge", "note": "Its own record lists a doubt. Its deep reference's carrier is trapped far from the dopant, so the value depends on that depth.", "r²SCAN+rVV10": -2.3, "HSE06-D3(BJ)": -2.31, "rev-vdW-DF2": -2.2, "RPBE": -2.24}, {"member": "In", "r²SCAN+rVV10": -0.73, "HSE06-D3(BJ)": -0.65, "rev-vdW-DF2": -0.82, "RPBE": -0.93}, {"member": "Mg", "note": "Its own record lists a doubt.", "r²SCAN+rVV10": -1.28, "HSE06-D3(BJ)": -1.52, "rev-vdW-DF2": -1.04, "RPBE": -1.03}, {"member": "Sc", "r²SCAN+rVV10": -1.23, "HSE06-D3(BJ)": -1.09, "rev-vdW-DF2": -1.21, "RPBE": -1.25}, {"member": "Si", "note": "Its own record lists a doubt. Its deep reference's carrier is trapped far from the dopant, so the value depends on that depth.", "r²SCAN+rVV10": -1.54, "HSE06-D3(BJ)": -1.54, "rev-vdW-DF2": -1.33, "RPBE": -1.37}, {"member": "Sn", "note": "Its own record lists a doubt. Its deep reference's carrier is trapped far from the dopant, so the value depends on that depth.", "r²SCAN+rVV10": -3.15, "HSE06-D3(BJ)": -3.1, "rev-vdW-DF2": -3.04, "RPBE": -3.12}, {"member": "Y", "r²SCAN+rVV10": -2.54, "HSE06-D3(BJ)": -2.34, "rev-vdW-DF2": -2.44, "RPBE": -2.52}, {"member": "Zn", "r²SCAN+rVV10": -1.05, "HSE06-D3(BJ)": -1.27, "rev-vdW-DF2": -0.98, "RPBE": -1.02}], "agreement": {"margin": 0.03, "all methods but RPBE": {"on_each_member's_sign": {"agree": 11, "disagree": 0}, "on_each_pair's_order": {"agree": 47, "disagree": 3, "too_close_to_tell": 5}}, "all methods": {"on_each_member's_sign": {"agree": 11, "disagree": 0}, "on_each_pair's_order": {"agree": 46, "disagree": 4, "too_close_to_tell": 5}}, "HSE06-D3(BJ) against r²SCAN+rVV10": {"on_each_member's_sign": {"agree": 11, "disagree": 0}, "on_each_pair's_order": {"agree": 50, "disagree": 1, "too_close_to_tell": 4}, "mean_difference": -0.0264, "mean_absolute_difference_as_percent_of_the_mean_size": 6.6, "mean_absolute_difference_in_changes_between_members_as_percent_of_their_mean_size": 14.9}, "rev-vdW-DF2 against r²SCAN+rVV10": {"on_each_member's_sign": {"agree": 11, "disagree": 0}, "on_each_pair's_order": {"agree": 52, "disagree": 2, "too_close_to_tell": 1}, "mean_difference": 0.105, "mean_absolute_difference_as_percent_of_the_mean_size": 7.7, "mean_absolute_difference_in_changes_between_members_as_percent_of_their_mean_size": 12.3}, "RPBE against r²SCAN+rVV10": {"on_each_member's_sign": {"agree": 11, "disagree": 0}, "on_each_pair's_order": {"agree": 51, "disagree": 3, "too_close_to_tell": 1}, "mean_difference": 0.0591, "mean_absolute_difference_as_percent_of_the_mean_size": 7.0, "mean_absolute_difference_in_changes_between_members_as_percent_of_their_mean_size": 14.5}}}, {"quantity": "the segregation energy from a deep layer to the lowest site in the second outermost layer of the atoms that it replaces, with any cover left in place, in eV", "methods_and_checks": ["Plane-wave PAW DFT on slabs in VASP 6.6.1, with no zero-point terms. The structures were relaxed with r²SCAN+rVV10, and any other method is a single point on those. This sort of step missed our check against measurements. Against 6 measured segregation enthalpies on Si(001) and Ge(001), r²SCAN+rVV10 was off by 0.29 eV on average (53% of their mean size), and too low in 4. On the same structures the error was 0.30 eV (53%) in HSE06-D3(BJ), 0.26 eV (47%) in rev-vdW-DF2, 0.28 eV (51%) in RPBE. Of 9 differences over 0.3 eV between those cases, r²SCAN+rVV10 had the right sign in 8, and was off by 0.39 eV (72%) on average. The references are all one laboratory's, from growth that may not have reached equilibrium, and no compound was checked. These checks, and any counts of repeated searches, are from calculations in our DFT code, another code. On our DFT code's structures for 81 cases, VASP's barriers and energies differed from that code's by a mean 0.016 eV in r²SCAN+rVV10 (1.4% of their mean size), by 0.009 eV or less in HSE06-D3(BJ) and RPBE (under 1%), and by 0.031 eV in rev-vdW-DF2 (3%). In the 38 quickest of 64 cases that were repeated whole, r²SCAN+rVV10's values differed by a median 0.013 eV (1%). But three of those searches ended with another path or site, and had values up to fourfold, or 1.5 eV, apart. RPBE has no dispersion term, so can put a state that dispersion binds, as it does a large adsorbed molecule, far too high. The methods' agreement is therefore also counted without it. "], "members": [{"member": "Be", "note": "Its own record lists a doubt.", "r²SCAN+rVV10": -0.35, "HSE06-D3(BJ)": -0.47, "rev-vdW-DF2": -0.36, "RPBE": -0.29}, {"member": "Ca", "note": "Its own record lists a doubt.", "r²SCAN+rVV10": -0.89, "HSE06-D3(BJ)": -1.06, "rev-vdW-DF2": -0.7, "RPBE": -0.78}, {"member": "Ga", "r²SCAN+rVV10": 0.04, "HSE06-D3(BJ)": 0.04, "rev-vdW-DF2": 0.03, "RPBE": 0.01}, {"member": "Ge", "note": "Its own record lists a doubt. Its deep reference's carrier is trapped far from the dopant, so the value depends on that depth.", "r²SCAN+rVV10": -0.7, "HSE06-D3(BJ)": -0.73, "rev-vdW-DF2": -0.66, "RPBE": -0.67}, {"member": "In", "r²SCAN+rVV10": -0.04, "HSE06-D3(BJ)": -0.02, "rev-vdW-DF2": -0.06, "RPBE": -0.1}, {"member": "Mg", "note": "Its own record lists a doubt.", "r²SCAN+rVV10": -0.3, "HSE06-D3(BJ)": -0.61, "rev-vdW-DF2": -0.08, "RPBE": -0.09}, {"member": "Sc", "r²SCAN+rVV10": -0.14, "HSE06-D3(BJ)": -0.1, "rev-vdW-DF2": -0.14, "RPBE": -0.13}, {"member": "Si", "note": "Its own record lists a doubt. Its deep reference's carrier is trapped far from the dopant, so the value depends on that depth.", "r²SCAN+rVV10": -0.81, "HSE06-D3(BJ)": -0.84, "rev-vdW-DF2": -0.74, "RPBE": -0.74}, {"member": "Sn", "note": "Its own record lists a doubt. Its deep reference's carrier is trapped far from the dopant, so the value depends on that depth.", "r²SCAN+rVV10": -0.74, "HSE06-D3(BJ)": -0.74, "rev-vdW-DF2": -0.68, "RPBE": -0.71}, {"member": "Y", "r²SCAN+rVV10": -0.39, "HSE06-D3(BJ)": -0.31, "rev-vdW-DF2": -0.37, "RPBE": -0.39}, {"member": "Zn", "r²SCAN+rVV10": -0.18, "HSE06-D3(BJ)": -0.35, "rev-vdW-DF2": -0.11, "RPBE": -0.09}], "agreement": {"margin": 0.03, "all methods but RPBE": {"on_each_member's_sign": {"agree": 9, "disagree": 0, "too_close_to_tell": 2}, "on_each_pair's_order": {"agree": 44, "disagree": 6, "too_close_to_tell": 5}}, "all methods": {"on_each_member's_sign": {"agree": 9, "disagree": 0, "too_close_to_tell": 2}, "on_each_pair's_order": {"agree": 41, "disagree": 7, "too_close_to_tell": 7}}, "HSE06-D3(BJ) against r²SCAN+rVV10": {"on_each_member's_sign": {"agree": 10, "disagree": 0, "too_close_to_tell": 1}, "on_each_pair's_order": {"agree": 50, "disagree": 4, "too_close_to_tell": 1}, "mean_difference": -0.0627, "mean_absolute_difference_as_percent_of_the_mean_size": 21.2, "mean_absolute_difference_in_changes_between_members_as_percent_of_their_mean_size": 34.1}, "rev-vdW-DF2 against r²SCAN+rVV10": {"on_each_member's_sign": {"agree": 10, "disagree": 0, "too_close_to_tell": 1}, "on_each_pair's_order": {"agree": 47, "disagree": 2, "too_close_to_tell": 6}, "mean_difference": 0.0573, "mean_absolute_difference_as_percent_of_the_mean_size": 15.5, "mean_absolute_difference_in_changes_between_members_as_percent_of_their_mean_size": 22.7}, "RPBE against r²SCAN+rVV10": {"on_each_member's_sign": {"agree": 10, "disagree": 0, "too_close_to_tell": 1}, "on_each_pair's_order": {"agree": 48, "disagree": 2, "too_close_to_tell": 5}, "mean_difference": 0.0473, "mean_absolute_difference_as_percent_of_the_mean_size": 15.3, "mean_absolute_difference_in_changes_between_members_as_percent_of_their_mean_size": 21.9}}}]}